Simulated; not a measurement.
{"material": "amorphous SiO₂/largely crystalline HfO₂ with an oxide layer of 75% W and 25% Mo", "family": "dipole layers between amorphous silica and largely crystalline hafnia", "design": {"dopant": "W", "codopant": "Mo", "share": 25}, "added_cations_1e14_per_cm2": {"Mo": 1.81, "W": 5.44}, "method": "Learned potentials made this structure. NEP89 quenched the two films, and PET-MAD relaxed them, and then, with every mass set to 25 u, melted the middle of the stack at 5000 K, held it at 3200 K for 4.5 ps, cooled it to 1400 K in 9 ps and then to 100 K, and relaxed it. r²SCAN at 500 eV (PAW, Γ point, dipole correction) then relaxed it for up to 12 steps, towards 0.12 eV/Å. Atoms tagged 0 stayed where the potentials put them, and those tagged 2 moved as one body. The undoped stacks' and crystalline oxides' values were calculated beforehand in the DFT code, with the same PAW files. A threshold shift is the vacuum step of a blank, which is the same stack with a layer of HfO₂, less this stack's.", "check_against_measurements": "This method missed its check: for six elements, differences between mean shifts were 0.32 V off, where 0.25 was allowed and predicting no change gives 0.44. That supports a large change's direction, and not its size. The other quantities are unchecked. No measured shift was compared for Mo. No measured shift was compared for W.", "limits": "There is no silicon channel, gate metal or fixed charge, and the layer was put at the interface by hand. The potentials have no explicit long-range electrostatics. PET-MAD's energies favour large dipoles more than r²SCAN's do, so it probably exaggerates differences between layers. The slab's free faces can set its gap. The melt's height is fixed by an assumed volume for each oxide, which the added thickness mostly repeats.", "note": "This is one small glass. Its step scatters from glass to glass by 0.6 to 1.2 V, depending on the layer, so only the mean of many is a prediction. A state's shares are as the DFT code divides it among the atoms, and another division would give other shares.", "zero_of_the_shifts": "The blank only adds HfO₂ to HfO₂, which should shift nothing, yet its vacuum step lies 0.26 ± 0.05 V from that of the stack with no layer, for an unknown cause. So the zero of these shifts is unsure by about that much, and those from the blank were mostly more negative than the measured ones. This layer's mean shift is negative from the blank and positive from the stack with no layer, so the calculation doesn't show which way it moves a threshold.", "threshold_shift_of_all_cells_V": {"mean": -0.197, "standard_error": 0.074, "cells": 125, "mean_from_the_stack_with_no_layer": 0.069}, "r2SCAN": {"vacuum_step_hafnia_less_silica_eV": -1.568, "slab_gap_eV": 2.306, "highest_filled_state_shares": {"O": 0.97, "Si": 0.0, "Hf": 0.0, "W": 0.03, "Mo": 0.0}, "lowest_empty_state_shares": {"O": 0.37, "Si": 0.03, "Hf": 0.0, "W": 0.61, "Mo": 0.0}, "threshold_shift_V": -0.024, "largest_force_left_eV_per_angstrom": 0.186, "dopants": {"Mo": {"effective_coordination_number": 3.9, "oxygen_bond_angstrom": 1.797, "share_of_its_oxygens_on_Si": 0.0, "share_of_its_oxygens_on_Hf": 0.62}, "W": {"effective_coordination_number": 4.13, "oxygen_bond_angstrom": 1.812, "share_of_its_oxygens_on_Si": 0.27, "share_of_its_oxygens_on_Hf": 0.23}}, "Si_O_Si_bridges": 45, "oxygens_on_one_Si": 6, "O_O_bonds": 0}, "structure_from_the_learned_potentials": {"cell_angstrom": [10.5, 10.5, 31.0], "elements": "O O O Si O Si O Si O O O Si Si O Si O Si O O Si O O O Si Si O O O Si Si O Si O Si O Si O Si O Si O O Si O Si O O O O Si O O O O O O O O O O Si O Si O Si O O O O O Si O O O O O Hf O Hf Hf Hf Hf O O O O Hf O O Hf O O Hf O O Hf O O Hf O O O Hf O O O O Hf O Hf Hf O O O Hf O Hf O Hf O Hf O O Hf O O O O O O O O O O Hf Hf O Hf O Hf O O Hf O O O W O O O W O O O O O O W O O O Mo O O O W Mo W O O O O O O W O", "tags": "00010110010111000001011011011100011010101001101101001010110000110101000111112111221121212222221222112111212122122211121211122221211211212212211211111111111111111111111111111111", "positions_angstrom": [[5.747, 2.725, 7.81], [1.735, 3.892, 5.841], [0.318, 4.396, 7.988], [6.166, 3.163, 9.274], [6.294, 5.914, 7.67], [3.579, 4.306, 10.625], [2.224, 4.2, 9.794], [0.259, 4.372, 6.36], [9.318, 0.576, 5.58], [9.737, 4.485, 13.199], [5.131, 6.697, 5.574], [9.639, 8.515, 11.547], [0.873, 4.986, 9.4], [0.051, 1.95, 12.689], [8.843, 1.992, 6.24], [10.344, 5.91, 5.957], [7.461, 5.685, 8.772], [9.013, 8.357, 6.22], [1.593, 8.544, 7.944], [6.647, 7.74, 10.943], [6.5, 4.325, 5.619], [5.546, 8.683, 10.168], [9.727, 9.978, 12.288], [5.953, 2.95, 6.221], [1.474, 8.072, 9.465], [3.198, 0.557, 12.463], [3.918, 0.04, 8.806], [10.405, 4.97, 10.722], [0.081, 5.536, 12.266], [4.208, 8.921, 9.223], [9.634, 3.344, 5.75], [9.035, 6.769, 6.422], [1.346, 0.962, 8.612], [10.261, 3.067, 13.83], [4.758, 3.772, 9.717], [6.416, 5.857, 6.041], [0.198, 8.609, 10.303], [2.049, 9.017, 6.461], [6.47, 2.078, 10.421], [10.226, 0.905, 8.643], [7.063, 6.445, 10.084], [4.352, 7.884, 7.913], [3.193, 3.701, 6.569], [1.348, 6.497, 9.268], [5.434, 5.506, 12.304], [0.735, 9.336, 5.604], [2.907, 8.479, 10.114], [6.164, 6.956, 12.309], [9.304, 1.963, 7.809], [6.66, 2.459, 11.996], [8.743, 6.346, 7.994], [9.842, 10.011, 7.916], [1.63, 5.365, 12.841], [4.4, 3.028, 5.656], [8.051, 8.51, 11.163], [3.531, 5.275, 7.05], [4.272, 5.686, 11.153], [3.296, 3.504, 12.028], [7.236, 1.981, 5.905], [2.794, 10.474, 6.568], [9.833, 9.723, 6.316], [7.792, 6.409, 5.466], [9.519, 1.038, 11.815], [6.483, 7.992, 15.442], [3.943, 6.858, 6.677], [9.77, 1.077, 10.205], [7.516, 4.09, 9.089], [10.051, 7.101, 12.319], [2.828, 7.73, 5.863], [3.059, 2.506, 7.692], [2.815, 0.906, 7.921], [5.661, 1.664, 12.991], [2.372, 0.41, 21.363], [3.745, 2.721, 14.38], [9.82, 5.983, 19.165], [2.576, 10.146, 18.044], [0.413, 5.74, 25.103], [3.903, 2.915, 20.03], [9.048, 4.082, 20.143], [0.485, 1.663, 21.34], [2.164, 8.404, 23.999], [7.412, 5.74, 25.103], [0.635, 0.521, 19.566], [7.215, 7.783, 19.733], [7.414, 6.992, 23.52], [5.602, 0.312, 21.433], [9.162, 8.403, 24.002], [5.67, 2.894, 21.891], [7.411, 4.268, 23.716], [5.66, 3.153, 24.006], [0.412, 9.519, 23.716], [9.161, 4.592, 25.531], [7.414, 0.488, 25.109], [7.41, 1.742, 23.528], [7.803, 6.082, 17.042], [0.413, 0.487, 25.11], [5.667, 9.841, 25.531], [2.163, 4.59, 25.533], [2.328, 4.188, 20.17], [2.192, 2.924, 21.903], [7.415, 9.521, 23.712], [5.702, 8.128, 21.776], [7.392, 6.703, 21.477], [9.348, 0.391, 21.346], [5.658, 1.784, 25.482], [5.685, 5.597, 21.686], [2.161, 7.032, 25.471], [0.237, 7.001, 21.404], [5.662, 7.035, 25.473], [3.911, 5.74, 25.102], [5.656, 4.155, 20.18], [3.909, 4.267, 23.713], [9.16, 9.839, 25.534], [9.164, 1.782, 25.482], [2.097, 9.466, 20.019], [9.058, 8.083, 21.896], [5.815, 9.333, 19.867], [2.16, 1.78, 25.484], [9.425, 9.962, 19.419], [5.66, 4.594, 25.528], [4.038, 1.569, 21.498], [7.374, 5.348, 19.73], [0.769, 2.235, 16.868], [2.16, 3.15, 24.008], [0.412, 6.992, 23.518], [3.913, 6.993, 23.518], [2.165, 9.838, 25.529], [7.404, 2.817, 20.047], [9.165, 7.033, 25.476], [7.504, 10.473, 19.82], [2.124, 8.189, 21.833], [0.412, 1.74, 23.526], [1.91, 5.76, 21.289], [3.882, 8.448, 19.95], [9.16, 3.152, 24.007], [3.923, 6.896, 21.345], [3.91, 1.741, 23.526], [5.665, 8.404, 23.999], [9.21, 5.55, 21.58], [3.915, 0.487, 25.109], [3.917, 9.52, 23.715], [9.187, 2.84, 21.864], [7.484, 1.358, 21.399], [0.412, 4.267, 23.716], [6.359, 4.113, 12.172], [9.286, 2.548, 15.046], [1.473, 4.046, 16.554], [9.033, 3.543, 18.005], [5.529, 3.498, 18.099], [0.443, 10.063, 16.357], [2.962, 4.232, 13.752], [4.972, 0.805, 18.961], [7.06, 2.123, 16.72], [4.012, 5.452, 19.893], [0.446, 3.264, 20.037], [4.485, 5.293, 13.643], [3.269, 2.246, 17.185], [5.265, 9.0, 16.095], [2.676, 0.51, 15.16], [3.807, 8.098, 16.163], [2.773, 4.922, 15.55], [8.372, 6.821, 18.428], [4.853, 9.718, 14.171], [8.129, 1.807, 12.268], [1.25, 3.315, 14.481], [1.775, 0.561, 16.709], [4.978, 1.878, 17.57], [4.17, 0.829, 13.817], [8.998, 8.436, 18.012], [9.112, 0.749, 17.772], [5.767, 9.082, 17.874], [0.37, 8.452, 19.921], [1.932, 4.547, 18.192], [0.087, 4.974, 16.287], [8.788, 2.234, 16.861], [5.149, 0.659, 16.154]]}, "structure_after_r2SCAN": {"cell_angstrom": [10.5, 10.5, 31.0], "elements": "O O O Si O Si O Si O O O Si Si O Si O Si O O Si O O O Si Si O O O Si Si O Si O Si O Si O Si O Si O O Si O Si O O O O Si O O O O O O O O O O Si O Si O Si O O O O O Si O O O O O Hf O Hf Hf Hf Hf O O O O Hf O O Hf O O Hf O O Hf O O Hf O O O Hf O O O O Hf O Hf Hf O O O Hf O Hf O Hf O Hf O O Hf O O O O O O O O O O Hf Hf O Hf O Hf O O Hf O O O W O O O W O O O O O O W O O O Mo O O O W Mo W O O O O O O W O", "tags": "00010110010111000001011011011100011010101001101101001010110000110101000111112111221121212222221222112111212122122211121211122221211211212212211211111111111111111111111111111111", "positions_angstrom": [[5.747, 2.725, 7.81], [1.735, 3.892, 5.841], [0.318, 4.396, 7.988], [6.132, 3.222, 9.261], [6.294, 5.914, 7.67], [3.618, 4.522, 10.542], [2.274, 4.443, 9.699], [0.259, 4.372, 6.36], [9.318, 0.576, 5.58], [9.695, 4.636, 13.14], [5.131, 6.697, 5.574], [9.63, 8.664, 11.495], [0.826, 5.06, 9.379], [0.027, 2.074, 12.648], [8.843, 1.992, 6.24], [10.344, 5.91, 5.957], [7.461, 5.685, 8.772], [9.013, 8.357, 6.22], [1.593, 8.544, 7.944], [6.69, 7.818, 10.88], [6.5, 4.325, 5.619], [5.561, 8.723, 10.117], [9.644, 10.093, 12.304], [5.953, 2.95, 6.221], [1.446, 8.158, 9.483], [3.165, 0.892, 12.36], [3.918, 0.04, 8.806], [10.371, 4.935, 10.696], [0.034, 5.649, 12.176], [4.207, 8.927, 9.208], [9.634, 3.344, 5.75], [9.035, 6.769, 6.422], [1.346, 0.962, 8.612], [10.244, 3.229, 13.75], [4.775, 3.968, 9.619], [6.416, 5.857, 6.041], [0.252, 8.848, 10.323], [2.049, 9.017, 6.461], [6.331, 2.162, 10.447], [10.226, 0.905, 8.643], [7.088, 6.479, 10.074], [4.352, 7.884, 7.913], [3.193, 3.701, 6.569], [1.093, 6.62, 9.318], [5.469, 5.668, 12.258], [0.735, 9.336, 5.604], [2.915, 8.463, 10.103], [6.239, 7.097, 12.287], [9.304, 1.963, 7.809], [6.629, 2.601, 11.988], [8.743, 6.346, 7.994], [9.842, 10.011, 7.916], [1.592, 5.549, 12.73], [4.4, 3.028, 5.656], [8.075, 8.631, 11.01], [3.531, 5.275, 7.05], [4.344, 5.882, 11.071], [3.308, 3.738, 11.941], [7.236, 1.981, 5.905], [2.794, 10.474, 6.568], [9.833, 9.723, 6.316], [7.792, 6.409, 5.466], [9.486, 1.148, 11.796], [6.888, 8.783, 15.31], [3.943, 6.858, 6.677], [9.761, 1.125, 10.193], [7.516, 4.09, 9.089], [10.007, 7.204, 12.184], [2.828, 7.73, 5.863], [3.059, 2.506, 7.692], [2.815, 0.906, 7.921], [5.665, 1.847, 13.035], [2.177, 0.952, 21.209], [3.73, 2.994, 14.305], [9.648, 6.444, 18.984], [2.42, 10.608, 17.935], [0.218, 6.287, 24.943], [3.708, 3.424, 19.847], [8.861, 4.588, 19.966], [0.285, 2.181, 21.188], [1.969, 8.952, 23.839], [7.217, 6.288, 24.943], [0.414, 0.97, 19.457], [7.024, 8.287, 19.58], [7.218, 7.54, 23.36], [5.361, 0.858, 21.22], [8.967, 8.951, 23.842], [5.474, 3.433, 21.724], [7.216, 4.816, 23.556], [5.464, 3.7, 23.846], [0.216, 10.066, 23.556], [8.966, 5.14, 25.371], [7.219, 1.036, 24.949], [7.215, 2.29, 23.368], [7.653, 6.578, 16.849], [0.217, 1.035, 24.95], [5.472, 10.388, 25.371], [1.967, 5.138, 25.373], [2.14, 4.708, 20.018], [2.002, 3.467, 21.746], [7.22, 10.069, 23.552], [5.516, 8.656, 21.628], [7.188, 7.222, 21.322], [9.145, 0.94, 21.24], [5.462, 2.332, 25.322], [5.497, 6.113, 21.502], [1.966, 7.58, 25.311], [0.033, 7.494, 21.254], [5.467, 7.583, 25.313], [3.716, 6.288, 24.942], [5.455, 4.664, 19.979], [3.714, 4.815, 23.553], [8.965, 10.387, 25.374], [8.969, 2.33, 25.322], [1.908, 9.963, 19.907], [8.867, 8.638, 21.704], [5.636, 9.842, 19.683], [1.965, 2.328, 25.324], [9.22, 10.389, 19.37], [5.465, 5.142, 25.368], [3.827, 2.119, 21.352], [7.184, 5.864, 19.536], [0.626, 2.618, 16.819], [1.965, 3.698, 23.848], [0.217, 7.539, 23.358], [3.718, 7.54, 23.358], [1.97, 10.386, 25.369], [7.207, 3.334, 19.878], [8.97, 7.581, 25.315], [7.315, 10.968, 19.732], [1.944, 8.725, 21.685], [0.217, 2.288, 23.366], [1.713, 6.294, 21.123], [3.703, 8.962, 19.799], [8.965, 3.7, 23.847], [3.743, 7.422, 21.186], [3.714, 2.289, 23.366], [5.47, 8.952, 23.839], [9.003, 6.076, 21.413], [3.719, 1.035, 24.949], [3.722, 10.068, 23.555], [8.981, 3.384, 21.7], [7.267, 1.894, 21.248], [0.217, 4.815, 23.556], [6.364, 4.259, 12.133], [9.232, 2.757, 14.946], [1.381, 4.392, 16.409], [8.862, 3.966, 17.841], [5.351, 3.981, 17.896], [0.288, 10.471, 16.238], [2.942, 4.479, 13.659], [4.87, 1.333, 18.673], [6.892, 2.59, 16.486], [3.813, 5.972, 19.74], [0.257, 3.768, 19.883], [4.483, 5.513, 13.569], [3.134, 2.688, 16.907], [5.396, 9.386, 15.887], [2.541, 0.775, 15.024], [4.258, 8.103, 15.927], [2.697, 5.245, 15.399], [8.185, 7.285, 18.266], [4.73, 9.924, 14.027], [8.107, 1.957, 12.198], [1.23, 3.501, 14.401], [1.625, 0.965, 16.565], [4.869, 2.365, 17.281], [4.096, 1.077, 13.761], [8.817, 8.902, 17.897], [8.897, 1.169, 17.693], [5.696, 9.597, 17.711], [0.213, 8.909, 19.766], [1.803, 4.97, 18.032], [0.003, 5.31, 16.064], [8.627, 2.623, 16.738], [5.03, 1.028, 15.917]]}, "run_times": ["melt and quench of 2 cells with the learned potential PET-MAD, 64 runs (176 atoms): 2,081 to 5,469 s each on 4 vCPUs (AMD EPYC, Intel Xeon).", "r²SCAN relaxation, 127 runs (176 atoms): 154 to 815 s each on 16 vCPUs (AMD EPYC, Intel Xeon).", "HSE06 single point, 4 runs (176 atoms): 682 to 804 s each on 16 vCPUs (AMD EPYC, Intel Xeon)."]}